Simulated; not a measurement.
{"formula": "Li4Mn3HfS8", "space_group": "R-3m", "property": "electric field gradients and quadrupole couplings", "method": {"name": "r²SCAN", "program": "dft", "known_error": "In our tests on 74 crystals, none a known magnet or with a U, 83 quadrupole couplings lay typically 10% from the measured ones, but small ones can be far off, and in four salts with nearly degenerate d orbitals Fe's Mössbauer splittings were mostly 1.6 to 3 times too large."}, "notes": ["The gradients are for atoms at rest. Vzz is the tensor's principal value of largest size. A coupling is the size of eQVzz/h, for the isotope's tabulated quadrupole moment Q (Stone, IAEA, INDC(NDS)-0833, 2021). A site's number counts its element's sites in the structure's order.", "Spin–orbit coupling is left out, which can move the gradients at and beside Hf. In our tests it moved some heavy elements' by next to nothing, and Bi's in Bi₂Se₃ by over half.", "The remaining notes are on the crystal's structure and ground state.", "Without a U, r²SCAN can turn an insulating sulfide or selenide with moments into a metal, as r²SCAN did GaV₄S₈ in our tests, though most such metals had no gap in HSE06 either.", "r²SCAN can give a metal moments that are too large, or that the real one lacks, and can choose the wrong order."], "caution": "Some of these results are doubtful; see the notes after them.", "values": {"sites": {"Li1": {"Vzz_1e21_V_per_m2": -0.04}, "Li2": {"Vzz_1e21_V_per_m2": -0.07, "asymmetry": 0.06, "isotope": "7Li", "quadrupole_coupling_size_MHz": 0.071, "highest_NQR_line_MHz": 0.036}, "Mn": {"Vzz_1e21_V_per_m2": -0.97, "asymmetry": 0.28, "isotope": "55Mn", "quadrupole_coupling_size_MHz": 7.76, "highest_NQR_line_MHz": 2.29}, "Hf": {"Vzz_1e21_V_per_m2": -8.54, "asymmetry": 0.12, "isotope": "177Hf", "quadrupole_coupling_size_MHz": 696, "highest_NQR_line_MHz": 149}, "S1": {"Vzz_1e21_V_per_m2": -2.24, "asymmetry": 0.94, "isotope": "33S", "quadrupole_coupling_size_MHz": 3.75, "highest_NQR_line_MHz": 2.14}, "S2": {"Vzz_1e21_V_per_m2": 3.93, "asymmetry": 0.45, "isotope": "33S", "quadrupole_coupling_size_MHz": 6.59, "highest_NQR_line_MHz": 3.4}}}, "structure": {"cell": {"a": 7.205, "c": 18.143}, "sites": [["Li", "3a", 0, 0, 0], ["Li", "9e", 0.5, 0, 0], ["Mn", "9d", 0.5, 0, 0.5], ["Hf", "3b", 0, 0, 0.5], ["S", "6c", 0, 0, 0.2391], ["S", "18h", 0.1668, 0.8332, 0.0867]], "relaxed_in": "r²SCAN", "starting_structure": "a calculated one from the Alexandria database"}, "ground_state": {"method": "r²SCAN", "program": "dft", "energy_above_hull_meV_per_atom": 28, "magnetic_order": "ferrimagnetic", "kind_of_order_is_decided_in_this_method": false}, "notes_on_the_results": {"notes": ["By Löwdin's projections, Mn's d orbitals hold 5.34 electrons, and dxy + dx²−y² − (dxz + dyz)/2 − dz² is +0.05, with z along the axis of Vzz. These counts move charge from anions to cations, so they compare only between sites with like neighbours, and to about 0.03 electron. A positive imbalance makes Vzz more positive, but uneven p orbitals, which aren't counted, often outweigh it.", "At Li1, Li2, Hf, S1 and S2, a coarser mesh of k-points may change the gradient by up to a quarter, or by 0.04 × 10²¹ V/m² where it is small.", "At Li1 the asymmetry comes out as 0.15, and 7Li's coupling and highest NQR line as 0.035 and 0.018 MHz. Only Vzz is given as a value, and it shows only that the gradient is near zero, since in a metal so small a one may be mostly the k-mesh's noise.", "The gradients are those of the magnetic state, whose order, uneven filling of the orbitals or slight distortion can give a site a gradient or an asymmetry that the structure's symmetry forbids. Where it makes a site's atoms differ, the largest is given. Vzz runs from −0.97 to +0.63 at Mn, from −0.07 to +0.01 at Li2 and from −2.62 to +3.93 at S2. An NQR line leaves out the hyperfine field of that order, which would split it.", "Where the asymmetry is near 1, Vzz's sign and axis say little.", "The remaining notes are on the crystal's structure and ground state.", "The magnetic order is undecided, since most of the net moment is that of Mn spins, alone or in chains or layers, on which the other spins' couplings largely cancel, and no order was obtained that differs only in that these alternate.", "In its magnetic order, a distortion strains the crystal by up to 1.6% and shifts atoms by up to 0.10 Å, which is averaged out in the structure that is given.", "The ground state's Fermi level lies about 0.5 eV below a gap of about 0.5 eV, with 2 holes between them for every 16 atoms."]}, "run_times": {"this_property": ["r²SCAN single point with electric field gradients, 2 runs (16 atoms, spin-polarised): 91 s (7×7×7 k-mesh) and 2.3 min (9×9×9 k-mesh) on 16 vCPUs (Intel Xeon).", "r²SCAN single point (16 atoms, 810 k-points, spin-polarised): 2.6 min on 16 vCPUs (Intel Xeon).", "Together these used 1.7 vCPU-hours."]}}